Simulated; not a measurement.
{"formula": "Fe2RhCl8", "space_group": "Cm", "property": "magnetic ground state among collinear orders", "method": {"name": "r²SCAN+U+rVV10 (U = 2.5 eV on Fe)", "program": "dft", "known_error": "On oxides and halides with a U in our tests, it told rightly whether a magnet has a net moment or is an antiferromagnet in 158 of 184, missed measured ordered moments by 0.3 μB on average, and gave an order to 10 of 11 that really have none. Its competing phases and elements may have used any of our builds. Put on one zero, their energies agreed within 0.13 meV per atom in nine of ten, but about one magnetic run in fifty ended in another state."}, "notes": ["The moments are spins alone, and a site's is that within a sphere whose radius is about 0.4 of its atom's shortest bond.", "A label such as Fe2 counts that element's sites, in the structure's order.", "In our tests on five chlorides and bromides, the gap in r²SCAN with a U was up to 1.5 eV too narrow.", "With a U, an order of the d orbitals can distort a crystal far more than it really does."], "caution": "Some of these results are doubtful; see the notes after them.", "structure": {"cell": {"a": 13.212, "b": 6.887, "c": 5.985, "beta": 90.67}, "sites": [["Fe", "2a", 0, 0, 0], ["Fe", "2a", 0.3186, 0, 0.8626], ["Rh", "2a", 0.1508, 0, 0.4319], ["Cl", "2a", 0.3056, 0, 0.2471], ["Cl", "2a", 0.479, 0, 0.7665], ["Cl", "2a", 0.8428, 0, 0.0888], ["Cl", "2a", 0.9948, 0, 0.6234], ["Cl", "4b", 0.0841, 0.2399, 0.1855], ["Cl", "4b", 0.2177, 0.2341, 0.6716]], "relaxed_in": "r²SCAN+U+rVV10 (U = 2.5 eV on Fe)", "starting_structure": "a calculated one from the Alexandria database"}, "values": {"magnetic_order": "antiferromagnetic", "kind_of_order_is_decided_in_this_method": false, "net_moment_μB_per_formula_unit": 0.0, "site_moments_μB": {"Fe2": [3.45, -3.45], "Fe1": [3.84, -3.84], "Cl1": [0.04, -0.04], "Cl4": [0.11, -0.11], "Cl2": [0.07, -0.07], "Cl3": [0.2, -0.2], "Cl6": [0.04, -0.04], "Cl5": [0.12, -0.12]}, "list_of_orders": [{"order": "the ground state's order (spins opposed in half of the Fe1–Fe2 pairs at 4.27 Å, none at 4.30 Å and none of the Fe2–Fe2 pairs at 5.98 Å)", "energy_meV_per_magnetic_atom": -0.8}, {"order": "spins opposed in all of the Fe1–Fe2 pairs at 4.27 Å, none at 4.30 Å and none of the Fe2–Fe2 pairs at 5.98 Å", "energy_meV_per_magnetic_atom": -0.8}, {"order": "parallel spins", "energy_meV_per_magnetic_atom": 0}]}, "ground_state": {"method": "r²SCAN+U+rVV10", "program": "dft", "energy_above_hull_meV_per_atom": 110}, "notes_on_the_results": {"notes": ["By their coarse meshes of k-points, the list's energies can be several meV off.", "The crystal's relaxation began in space group C2/m with 11 atoms in the primitive cell, and didn't keep that symmetry.", "The magnetic order is undecided, since the lowest states are too close to rank with confidence. One of them has a net moment of 9.0 μB per formula unit, and the values are for another. Spins are opposed in half of the Fe1–Fe2 pairs at 4.27 Å and in none at 4.30 Å. The spins form alternating (1 −1 2) layers, 2.7 Å apart.", "This is the lowest state found from 18 collinear starts. The list's distances and energies, per Fe, are from rougher runs with fewer k-points, on the structure relaxed from parallel spins. With the full k-points, and relaxed only where that promised a gain, this state lies 0.8 meV per Fe below parallel spins. Relaxing this order promised next to no gain, so its structure is the one to which the parallel start relaxed. In the rougher runs, an opposed order at +0.4 meV per Fe has a gap in r²SCAN+U+rVV10 that is 0.16 eV wider than parallel spins'. The list leaves out further states, from +0.4 up.", "The electrons with a U may settle in several states, and this is the lowest that a search found in this cell. The orbitals with a U have less symmetry than the starting structure, and the atoms were free to follow."]}}